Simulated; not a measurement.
{"fragment": "CH3C", "formula": "C2H3", "face": "RuAl(110)", "about": "Part of a network of reactions for the thermal atomic layer deposition of RuAl on itself. The slab was cut from the crystal at rev-vdW-DF2's lattice (a = 2.993 Å), and is 6.3 Å thick, with its lowest 50% of atoms held and Al and Ru outermost. In rev-vdW-DF2 its surface energy is 42% above that of the lowest face that was tried, (100), at chemical potentials midway between those of the film's equilibria with its two neighbouring solids. In rev-vdW-DF2's tests of this slab with Cl, CO and an adatom, a finer k-mesh than the energies' moved an energy of adsorption by up to 0.007 eV (0.4%), a wider cell (where the site was the same) by 0.01 eV (0.6%), and more held layers by 0.05 eV (2.7%), where the percentages are of those energies' mean size. The clean slab has no moment in rev-vdW-DF2, but r²SCAN+rVV10 has a magnetic state that is 1 meV an atom lower, which isn't used.", "method": "Plane-wave PAW DFT. rev-vdW-DF2 made the structures and vibrations, from starts that learned potentials proposed, and r²SCAN+rVV10, optB88-vdW and RPBE are single points on those structures. optB88-vdW is close kin to rev-vdW-DF2, so their agreement shows little, and RPBE has no dispersion, so it binds large fragments too weakly. A star marks what is adsorbed. Each fragment is alone in its cell on a clean face, where a film that grows is crowded and rough. Energies are electronic, with no zero-point energy unless they say so. The slab is Al32Ru32, with its lowest 32 atoms held, in a cell of 1.01 nm² by 22.5 Å, with a dipole correction. Its k-mesh is 2×2 shifted for structures and 3×3 for energies, which are extrapolated from a Gaussian smearing of 0.2 eV. Each energy had a search for lower electronic states. rev-vdW-DF2's also tested for a magnet, and the other methods have spin only where it found one. Free molecules and solids were relaxed in rev-vdW-DF2 too, in cells and meshes of their own, and each method has one cutoff for them and the slab. Atoms count as bonded within 1.22 times the sum of their covalent radii plus 0.1 Å, and hollows of different stacking aren't told apart. Wavenumbers are with the slab held still, so by the reduced mass the stretch of a bond to one of its atoms is too low, by up to about half where that atom is much the lighter.", "search": "The learned potential PET-MAD relaxed 40 starts, which were made by docking it at random sites. It then tried 16 changes to the lowest. Another learned potential relaxed 96 more starts. DFT relaxed 2 of the proposed structures.", "known_errors": ["Against 9 binding energies of H, O and small molecules on Ru, Rh and Ir, derived from measurements, the mean absolute error was 0.33 eV (29% of the mean size) in rev-vdW-DF2, 0.49 (43%) in r²SCAN+rVV10, 0.33 (29%) in optB88-vdW and 0.29 (25%) in RPBE. In rev-vdW-DF2, all of them were too strong. RPBE's error is mostly that of NH₃ and two alkanes, which it binds too weakly or not at all. In rev-vdW-DF2, 7 differences between them of over 0.2 eV (0.61 on average) were 25% off, and 100% had the right sign. So rev-vdW-DF2 missed our pass mark (0.2 eV and 25%, with differences under 50% off and 85% right in sign). Trends between faces are barely tested. No measured case had a halogen, a precursor or a large ligand, or was on Mo or a compound.", "A random 75 early fragments were searched again, about three times as hard and from another seed. In rev-vdW-DF2 that found a state over 0.1 eV lower (3% of a mean formation energy) in 6 of them, by at most 0.8 eV. The larger ones among them had had about 50 to 65 starts on PET-MAD, where later ones have 112."], "formation_energy_eV": {"reaction": "2 CH4(g) → CH3C* + 2.5 H2(g)", "rev-vdW-DF2": 0.97, "r²SCAN+rVV10": 1.01, "optB88-vdW": 1.02, "RPBE": 1.61, "range": "0.64 eV, 56% of their mean size (0.05 eV without RPBE)", "signs": "agree"}, "in_rev-vdW-DF2": {"bonded": "C to 2 Al and 2 Ru", "bonds_to_the_slab_Å": {"C1–Ru(s)": [1.94, 1.94], "C1–Al(s)": [2.49, 2.5]}, "own_bonds_Å": {"C1–C2": 1.5, "C2–H3": 1.1, "C2–H4": 1.1, "C2–H5": 1.1}, "bader_charge_e": -0.59, "bader_charges_e": {"C1": -0.7, "C2": 0.02, "H3": 0.03, "H4": 0.03, "H5": 0.03}, "work_function_eV": {"clean": 4.91, "with_it": 4.53}, "d_band_centre_of_the_bonded_atoms_when_clean_eV": -0.83, "largest_move_of_a_slab_atom_Å": 0.08, "wavenumbers_cm-1": "52 67 139 254 393 529 937 970 1062 1322 1394 1405 2912 2982 2984", "poses_and_their_eV_above_it_on_the_structures_mesh": [["C to 2 Al and 2 Ru", 0.0], ["C to 2 Al and 2 Ru", 0.76]], "structure_Å": "C1 0.00 0.00 1.25; C2 0.03 0.03 2.75; H3 0.59 -0.84 3.13; H4 -0.99 -0.03 3.16; H5 0.51 0.94 3.14; Al(s) -1.77 1.25 0.00; Al(s) 1.75 -1.24 -0.01; Ru(s) 0.86 1.24 0.04; Ru(s) -0.88 -1.23 0.04"}, "run_times": ["a search for a fragment's poses with the learned potential PET-MAD (69 atoms): 115 s on 16 vCPUs (AMD EPYC).", "relaxations with a learned potential, and not DFT (69 atoms): 13 s on one shared H100.", "rev-vdW-DF2 relaxation of a slab, 3 runs (64 to 69 atoms): 22 to 235 s each on 16 vCPUs (AMD EPYC, Intel Xeon).", "rev-vdW-DF2 single point on a slab, with a search for lower electronic states, 3 runs (64 to 69 atoms): 40 to 566 s each on 16 vCPUs (AMD EPYC, Intel Xeon).", "r²SCAN+rVV10 single point on a slab, with a search for lower electronic states, 2 runs (64 to 69 atoms): 60 to 137 s each on 16 vCPUs (AMD EPYC).", "optB88-vdW single point on a slab, with a search for lower electronic states, 2 runs (64 to 69 atoms): 61 to 68 s each on 16 vCPUs (Intel Xeon).", "RPBE single point on a slab, with a search for lower electronic states, 2 runs (64 to 69 atoms): 22 to 29 s each on 16 vCPUs (Intel Xeon).", "rev-vdW-DF2 force constants of an adsorbate by finite differences in the DFT code (69 atoms): 370 s on 16 vCPUs (Intel Xeon)."]}